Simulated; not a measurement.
{"formula": "SrCu2As2", "space_group": "I4/mmm", "property": "optical response and colour of a metal", "method": {"name": "r²SCAN", "program": "dft", "known_error": "In our tests on 21 metals, its reflectance near 633 nm missed the measured one by 4 percentage points in the median, but by 19 to 28 in copper, TiN and AuAl₂, and in an earlier test by 38 in VN."}, "notes": ["The spectrum is that of independent particles, without local fields or spin–orbit coupling. The free electrons' damping isn't calculated, but taken as 0.1 eV. The transitions between bands are smeared by 0.1 eV, and their lifetimes, which would smooth peaks and dips, are left out.", "r²SCAN puts the filled d bands of Cu too high, so any transitions from them begin too low, in a true metal by some tenths of an eV.", "The lowest plasmon is taken as the first energy at which ε₁ rises through zero with an ε₂ under 2, or under 5 if that zero is sharp. The strongest peak of energy loss can lie far higher. Over 8 eV ε₁ often grazes zero, so the plasmon can be many eV wide, and another zero could have counted. Its energy hasn't been tested against measurement.", "The remaining notes are on the crystal's structure and ground state.", "A real form can lie above another if it is made at high pressure or temperature. DFT can also misrank two forms, as r²SCAN puts rutile above anatase, and hcp Co above bcc."], "caution": "The crystal's structure or ground state is in some doubt; see the notes after the results.", "values": {"unscreened_plasma_energy_of_free_electrons_eV": 3.69, "least_unscreened_plasma_energy_over_polarisations_eV": 3.36, "polarisation_of_plasmon_and_onset": "across c", "lowest_plasmon_eV": 14.64, "interband_onset_eV": null, "reflectance_percent": {"450 nm": 41, "550 nm": 48, "633 nm": 42, "650 nm": 42}, "permittivity_at_633_nm": {"ε1": -0.94, "ε2": 8.5}, "dip_in_reflectance": {"wavelength_nm": 400, "reflectance_percent": 32}, "interband_ε2": {"0.5 eV": 8.8, "0.75 eV": 16, "1 eV": 23, "1.25 eV": 33, "1.5 eV": 18, "2 eV": 7.9, "3 eV": 8.2, "5 eV": 8.8}, "plasmonic_quality_−ε1/ε2_at_633_nm": 0.11, "colour_CIELAB": {"L*": 74, "a*": -6, "b*": 6, "C*": 9}, "sunlight_absorbed_by_an_opaque_piece_percent": 52, "daylight_through_a_10_nm_film_percent": 38, "width_of_hyperbolic_range_eV": 0.48, "absorption_of_a_small_sphere_in_water_um2_per_um3": {"400 to 700 nm": 17, "700 to 1350 nm": 8.2}, "mean_interband_ε2_from_800_to_2500_nm": 22}, "structure": {"cell": {"a": 4.193, "c": 10.779}, "sites": [["Sr", "2a", 0, 0, 0], ["Cu", "4d", 0, 0.5, 0.25], ["As", "4e", 0, 0, 0.3704]], "relaxed_in": "r²SCAN", "starting_structure": "a calculated one from the Materials Project"}, "ground_state": {"method": "r²SCAN", "program": "dft", "energy_above_hull_meV_per_atom": 11, "magnetic_order": "none"}, "notes_on_the_results": {"notes": ["A reflectance is a flat surface's at normal incidence, and the colour is that of its mirror reflection in daylight. They and ε are means over polarisations. The film is free-standing, and the sunlight is AM1.5G. The sphere is far smaller than the wavelength, and a value for a range is a mean over photon energy. The dip is the lowest clear local minimum from 390 to 750 nm, and its place is only rough.", "The crystal is so anisotropic that the film is calculated from the whole tensor of ε, and not from its mean. The film's value is the daylight that passes through flat grains which are much wider than the wavelength, averaged over all their orientations, for unpolarised light that falls face on. A single crystal 10 nm thick would pass 34 to 46%, depending on its orientation. A film whose grains are far smaller than its thickness would pass 38%, by Bruggeman's effective medium. We haven't tested either model of the grains against a measured film, and grains of a size between them can give a value outside both.", "The free electrons' plasma energy is 3.69 eV (3.8 across c and 3.4 along c). The plasmon is given for light polarised across c, where the crystal conducts best. That polarisation's ε₁ first rises through zero at 1.00 eV, but with an ε₂ of 9.3 that is too damped to count as a plasmon. The lowest zero that is sharp, or has little loss, is the plasmon at 14.64 eV. By axis, the lowest plasmons are: none under 8 eV (a zero at 1.00 eV is too damped) across c and 2.95 eV (a zero at 0.44 eV is too damped) along c.", "Up to 8 eV, the mean ε₂ of the transitions between bands has local peaks of 35 at 1.2 eV and 11 at 3.6 eV. For light polarised across c, the ε₂ of the transitions between bands is already over 1 at 0.3 eV, the lowest energy that is looked at, so no onset is given. A clear window, in which it stays under 1 just above the plasmon, is looked for only where the plasmon lies under 5 eV.", "At 633 nm, by axis, ε is 7.3 + 4.6i across c and −17 + 16i along c. Depending on the polarisation, it reflects 26% across c and 75% along c, a contrast of 49 points.", "Between 0.5 and 5 eV, a small sphere of it in water absorbs with its most prominent peak at 2.76 eV, where its cross-section for each volume is 33 μm² per μm³ and ε is −2.8 + 4.0i for the polarisation that absorbs most. By 5 eV that cross-section has risen further, to 56. The sphere's plasmon needs ε₁ near −3.5 and a small ε₂.", "From 1.91 eV to 2.39 eV the crystal is hyperbolic: ε₁ is negative for one polarisation and positive for another, and in both larger in size than ε₂. The loss matters least at 2.21 eV, where ε is 11 + 7.2i across c and −13 + 8.6i along c. Its lower end is set by the negative ε₁, where ε is −18 + 18i along c. Its upper end is set by the positive ε₁, where ε is 9.2 + 9.3i across c.", "The remaining notes are on the crystal's structure and ground state.", "The crystal lies 11 meV per atom above another structure of this formula, one built by analogy with a form of SrCu₂Sb₂, in space group P4/nmm."]}, "run_times": {"this_property": ["r²SCAN single point with independent-particle optics (5 atoms, 800 k-points, 34 empty bands): 9.2 min on 4 vCPUs (AMD EPYC)."]}}